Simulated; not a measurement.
{"formula": "NaAgCoBr4", "space_group": "I-4", "property": "band gap", "method": {"name": "HSE06, without phonons or spin–orbit coupling", "program": "dft", "known_error": "In our tests on 44 magnetic insulators of 3d metals, HSE06 missed the measured gap, mostly an edge of absorption, by 0.7 eV on average, and was usually too wide."}, "notes": ["The least direct gap is taken within one spin.", "Excitations within a partly filled d shell can absorb light far below this gap.", "Coordinates of k are in the reciprocal axes of the conventional cell.", "The remaining notes are on the crystal's structure and ground state.", "r²SCAN+U+rVV10 can choose the wrong magnetic order, or give one to a crystal that really has none."], "caution": "The crystal's structure or ground state is in some doubt; see the notes after the results.", "values": {"band_gap_eV": 3.57, "gap_type": "indirect", "valence_top_at": "zone-boundary point k = (0, 0, 1)", "conduction_bottom_at": "zone-boundary point k = (0.5, 0, 0.5)", "least_direct_gap_eV": 3.66, "least_direct_gap_at": "zone-boundary point k = (0, 0, 1)", "sizes_of_the_largest_moments_within_atomic_spheres_μB": {"Co": 2.63}}, "structure": {"cell": {"a": 6.915, "c": 8.651}, "sites": [["Na", "2a", 0, 0, 0], ["Ag", "2b", 0, 0, 0.5], ["Co", "2c", 0, 0.5, 0.25], ["Br", "8g", 0.2233, 0.2604, 0.3538]], "relaxed_in": "r²SCAN+U+rVV10 (U = 2.3 eV on Co)", "starting_structure": "a calculated one from the Alexandria database"}, "ground_state": {"method": "r²SCAN+U+rVV10", "program": "dft", "energy_above_hull_meV_per_atom": 81, "band_gap_eV": 2.47, "magnetic_order": "ferromagnetic", "kind_of_order_is_decided_in_this_method": false}, "notes_on_the_results": {"notes": ["Both edges belong to the minority spin.", "The remaining notes are on the crystal's structure and ground state.", "The crystal's relaxation moved far from the starting structure.", "The magnetic order is undecided, since the lowest states are too close to rank with confidence.", "The gap depends on the order: in r²SCAN+U+rVV10 and on the same k-points, another state, with opposed spins and no net moment, has a gap that is 0.06 eV wider."]}, "run_times": {"this_property": ["HSE06 single point with band energies (7 atoms, 45 k-points, bands at 4 k-points, spin-polarised): 57 s on 16 vCPUs (Intel Xeon)."]}}